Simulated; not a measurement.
{"series": "Capture at the (+1/0) level of Sc_Ga in wurtzite GaN, alone and with a neighbouring defect", "what_changes": "the neighbour", "about": "These values are gathered from the members' own records, and the series may have further members that aren't given here. A pair of members is compared in the methods that have both. The methods disagree on it if two put it in opposite orders, each by more than any stated margin, and it's otherwise too close to tell if one is within that margin. Signs are counted likewise. A percentage is null where the mean size is within the margin. Agreement between methods doesn't show that they're right.", "quantities": [{"quantity": "the level above the valence band, in eV", "methods_and_checks": ["DFT, in supercells of 120 to 224 sites, with the screened hybrid HSE06, r²SCAN with 1/ε∞ of exact exchange (DD-r²SCAN), the middle-range hybrid HISS and plain r²SCAN. Each has its own band edges and its own curves, along the line between the two charges' minima. A small v is a vacancy. HSE06's levels passed their lab check, missing 55 measured ones, mostly in Si, Ge and GaN, by 0.13 eV on average (10% of the gap), while HISS's and r²SCAN's failed it. HSE06's differences within a host missed by 0.14 eV, nearly their own mean size, its only three in oxides were about 0.4 eV too shallow, and no gate oxide or silicon nitride was checked."], "members": [{"member": "Sc_Ga–v_Ga", "note": "Its own record has further notes. It's outside the gap in r²SCAN.", "HSE06": 0.56, "DD-r²SCAN": 0.87, "HISS": 1.09, "r²SCAN": -0.07}, {"member": "Sc_Ga–v_N", "HSE06": 2.68, "DD-r²SCAN": 2.86, "HISS": 3.12}, {"member": "Li_Ga–Sc_Ga", "note": "Its own record has further notes. The search for starts, in HSE06 or r²SCAN, met a state well under its own lowest Li_Ga–Sc_Ga(+1), at this charge or another, in which the host had rearranged further or another defect had formed. That state wasn't taken as a start.", "HSE06": 0.05, "DD-r²SCAN": 0.32, "HISS": 0.42}, {"member": "B_Ga–Sc_Ga", "note": "Its own record has further notes. It's outside the gap in r²SCAN.", "HSE06": 0.39, "DD-r²SCAN": 0.79, "r²SCAN": -0.07}, {"member": "Sc_Ga–N_i", "HSE06": 1.39, "DD-r²SCAN": 1.65, "HISS": 1.75, "r²SCAN": 0.88}, {"member": "F_N–Sc_Ga", "note": "+1 is never the stable charge. Its own record has further notes. In F_N–Sc_Ga(0), F has left its site.", "HSE06": 2.43, "DD-r²SCAN": 2.71, "HISS": 2.92, "r²SCAN": 1.86}, {"member": "Sc_Ga–F_i", "note": "0 is never the stable charge. Its own record has further notes. It's outside the gap in r²SCAN. The search for starts, in HSE06 or r²SCAN, met a state well under its own lowest Sc_Ga–F_i(+1), at this charge or another, in which the host had rearranged further or another defect had formed. That state wasn't taken as a start.", "HSE06": 0.68, "DD-r²SCAN": 0.65, "HISS": 0.96, "r²SCAN": -0.08}, {"member": "P_N–Sc_Ga", "note": "Its own record has further notes. It's outside the gap in r²SCAN.", "HSE06": 0.28, "DD-r²SCAN": 0.49, "HISS": 0.55, "r²SCAN": -0.05}, {"member": "Ca_Ga–Sc_Ga", "note": "Its own record has further notes. It's outside the gap in r²SCAN.", "HSE06": 0.07, "DD-r²SCAN": 0.35, "HISS": 0.4}, {"member": "Mn_Ga–Sc_Ga", "HSE06": 0.88, "DD-r²SCAN": 1.05, "HISS": 0.88, "r²SCAN": 0.81}, {"member": "As_N–Sc_Ga", "note": "Its own record has further notes.", "HSE06": 0.51, "DD-r²SCAN": 0.7, "HISS": 0.78}]}, {"quantity": "the mean of the two charges' relaxation energies, in eV", "methods_and_checks": ["DFT, in supercells of 120 to 224 sites, with the screened hybrid HSE06, r²SCAN with 1/ε∞ of exact exchange (DD-r²SCAN), the middle-range hybrid HISS and plain r²SCAN. Each has its own band edges and its own curves, along the line between the two charges' minima. A small v is a vacancy. These missed their lab check: 20 in HSE06, mostly in GaN, were too large by 0.17 eV on average (53% of their mean), as an offset and not a factor, though changes within a host were good to 28%."], "members": [{"member": "Sc_Ga–v_Ga", "note": "Its own record has further notes. In HSE06, DD-r²SCAN and HISS Sc_Ga–v_Ga(0) changes its electronic state on the way to the conduction band, probably as its remaining hole hops to the carrier's atom.", "HSE06": 0.44, "DD-r²SCAN": 0.5, "HISS": 0.64}, {"member": "Sc_Ga–v_N", "HSE06": 0.64, "DD-r²SCAN": 0.66, "HISS": 0.71, "r²SCAN": 0.6}, {"member": "Li_Ga–Sc_Ga", "note": "Its own record has further notes. HSE06's and DD-r²SCAN's rest on an extended curve.", "HSE06": 0.57, "DD-r²SCAN": 0.67, "HISS": 0.82}, {"member": "B_Ga–Sc_Ga", "note": "Its own record has further notes. HSE06's, DD-r²SCAN's, HISS's and r²SCAN's rest on an extended curve.", "DD-r²SCAN": 1.34, "HISS": 1.58}, {"member": "Sc_Ga–N_i", "HSE06": 1.12, "DD-r²SCAN": 1.16, "HISS": 1.27, "r²SCAN": 0.96}, {"member": "F_N–Sc_Ga", "note": "+1 is never the stable charge. Its own record has further notes. In F_N–Sc_Ga(0), F has left its site.", "HSE06": 1.12, "DD-r²SCAN": 1.11, "HISS": 1.1, "r²SCAN": 1.04}, {"member": "Sc_Ga–F_i", "note": "0 is never the stable charge. Its own record has further notes. HSE06's, DD-r²SCAN's, HISS's and r²SCAN's rest on an extended curve. In r²SCAN the relaxation energy of Sc_Ga–F_i(+1) is from a calculated point that the curves leave out, where the carrier has partly spread.", "HSE06": 2.78, "DD-r²SCAN": 2.73, "HISS": 3.19}, {"member": "P_N–Sc_Ga", "note": "Its own record has further notes. HSE06's, DD-r²SCAN's and r²SCAN's rest on an extended curve.", "HSE06": 0.5, "DD-r²SCAN": 0.53, "HISS": 0.63, "r²SCAN": 0.24}, {"member": "Ca_Ga–Sc_Ga", "note": "Its own record has further notes. HSE06's and DD-r²SCAN's rest on an extended curve.", "HSE06": 0.53, "DD-r²SCAN": 0.59, "HISS": 0.72, "r²SCAN": 0.17}, {"member": "Mn_Ga–Sc_Ga", "HSE06": 0.67, "DD-r²SCAN": 0.66, "HISS": 0.69, "r²SCAN": 0.61}, {"member": "As_N–Sc_Ga", "note": "Its own record has further notes. r²SCAN's rests on an extended curve.", "HSE06": 0.47, "DD-r²SCAN": 0.48, "HISS": 0.61, "r²SCAN": 0.34}]}, {"quantity": "the classical barrier to capturing an electron, in eV, where the level is in the gap and the curves give one under 2.5", "methods_and_checks": ["DFT, in supercells of 120 to 224 sites, with the screened hybrid HSE06, r²SCAN with 1/ε∞ of exact exchange (DD-r²SCAN), the middle-range hybrid HISS and plain r²SCAN. Each has its own band edges and its own curves, along the line between the two charges' minima. A small v is a vacancy. These missed their lab check: half of 16 in HSE06 were 0.12 to 2.3 eV where the measured activation energy is under 0.09, so a high one doesn't show that the real capture is slow."], "members": [{"member": "Sc_Ga–v_Ga", "note": "Its own record has further notes. HSE06's is 1.7 to over 2.5, by whether the extension is straight or follows the carrier's eigenvalue, whose 1.7 is usually the nearer. In HSE06 Sc_Ga–v_Ga(0) changes its electronic state on the way to the conduction band, probably as its remaining hole hops to the carrier's atom."}, {"member": "Sc_Ga–v_N", "note": "DD-r²SCAN's and HISS's rest on an extended curve.", "HSE06": 0.0, "DD-r²SCAN": 0.01, "HISS": 0.03, "r²SCAN": 0.04}, {"member": "Li_Ga–Sc_Ga", "note": "Its own record has further notes. HSE06's is over 2.5. HISS's rests on an extended curve."}, {"member": "B_Ga–Sc_Ga", "note": "Its own record has further notes. HSE06's is over 2.5."}, {"member": "Sc_Ga–N_i", "note": "HSE06's, DD-r²SCAN's, HISS's and r²SCAN's rest on an extended curve.", "HSE06": 0.06, "DD-r²SCAN": 0.09, "r²SCAN": 0.03}, {"member": "F_N–Sc_Ga", "note": "+1 is never the stable charge. Its own record has further notes. In F_N–Sc_Ga(0), F has left its site.", "HSE06": 0.01, "DD-r²SCAN": 0.0, "HISS": 0.0, "r²SCAN": 0.06}, {"member": "Sc_Ga–F_i", "note": "0 is never the stable charge. Its own record has further notes.", "DD-r²SCAN": 0.07}, {"member": "P_N–Sc_Ga", "note": "Its own record has further notes."}, {"member": "Ca_Ga–Sc_Ga", "note": "Its own record has further notes. HSE06's is over 2.5."}, {"member": "Mn_Ga–Sc_Ga", "note": "HSE06's, DD-r²SCAN's, HISS's and r²SCAN's rest on an extended curve.", "HSE06": 0.82}, {"member": "As_N–Sc_Ga", "note": "Its own record has further notes."}]}, {"quantity": "the classical barrier to capturing a hole, in eV, where the level is in the gap and the curves give one under 2.5", "methods_and_checks": ["DFT, in supercells of 120 to 224 sites, with the screened hybrid HSE06, r²SCAN with 1/ε∞ of exact exchange (DD-r²SCAN), the middle-range hybrid HISS and plain r²SCAN. Each has its own band edges and its own curves, along the line between the two charges' minima. A small v is a vacancy. These missed their lab check: half of 16 in HSE06 were 0.12 to 2.3 eV where the measured activation energy is under 0.09, so a high one doesn't show that the real capture is slow."], "members": [{"member": "Sc_Ga–v_Ga", "note": "Its own record has further notes.", "HSE06": 0.0, "DD-r²SCAN": 0.05, "HISS": 0.07}, {"member": "Sc_Ga–v_N"}, {"member": "Li_Ga–Sc_Ga", "note": "Its own record has further notes. HSE06's and DD-r²SCAN's rest on an extended curve.", "DD-r²SCAN": 0.04, "HISS": 0.05}, {"member": "B_Ga–Sc_Ga", "note": "Its own record has further notes. DD-r²SCAN's and HISS's rest on an extended curve."}, {"member": "Sc_Ga–N_i", "note": "HSE06's and r²SCAN's rest on an extended curve.", "HSE06": 0.06, "r²SCAN": 0.0}, {"member": "F_N–Sc_Ga", "note": "+1 is never the stable charge. Its own record has further notes. In F_N–Sc_Ga(0), F has left its site. HSE06's rests on an extended curve."}, {"member": "Sc_Ga–F_i", "note": "0 is never the stable charge. Its own record has further notes."}, {"member": "P_N–Sc_Ga", "note": "Its own record has further notes. HSE06's and DD-r²SCAN's rest on an extended curve.", "HSE06": 0.02, "DD-r²SCAN": 0.0, "HISS": 0.0}, {"member": "Ca_Ga–Sc_Ga", "note": "Its own record has further notes. HSE06's and DD-r²SCAN's rest on an extended curve.", "DD-r²SCAN": 0.02, "HISS": 0.03}, {"member": "Mn_Ga–Sc_Ga", "note": "HSE06's, DD-r²SCAN's and r²SCAN's rest on an extended curve.", "HSE06": 0.04, "DD-r²SCAN": 0.11, "HISS": 0.04, "r²SCAN": 0.03}, {"member": "As_N–Sc_Ga", "note": "Its own record has further notes. HSE06's, DD-r²SCAN's, HISS's and r²SCAN's rest on an extended curve.", "HSE06": 0.0, "DD-r²SCAN": 0.05, "HISS": 0.02, "r²SCAN": 0.03}]}]}